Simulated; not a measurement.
{"formula": "Ba3O2(AsO4)", "space_group": "Cmc2_1", "property": "relaxed structure and formation energy", "method": {"name": "r²SCAN", "program": "dft", "known_error": "On oxides and halides in our tests, it missed measured formation enthalpies by 0.07 eV per atom and volumes by 1% on average. Its competing phases and elements may have used any of our builds. Put on one zero, their energies agreed within 0.13 meV per atom in nine of ten, but about one magnetic run in fifty ended in another state."}, "notes": ["A learned potential took the relaxation's first steps, and DFT finished it. No distortion of lower symmetry was looked for, except any that an order of spins or orbitals brings, so the crystal may be unstable against one.", "The hull is built from a list of measured and predicted phases of these elements, in the same method. Most of those were relaxed by a learned potential and then loosely by DFT, which in a few left the potential's cell as it was.", "A label such as Ba1 counts that element's sites, in the structure's order.", "The formation energy is relative to bcc Ba, black As (not its usual form) and O₂ molecules.", "Our list of phases has no other structure of this formula, so none was compared.", "Where the moments lie on non-metals, the gap in r²SCAN can be far narrower than a hybrid functional's.", "r²SCAN can choose the wrong magnetic order, or give one to a crystal that really has none."], "caution": "Some of these results are doubtful; see the notes after them.", "structure": {"cell": {"a": 10.492, "b": 13.189, "c": 5.725}, "sites": [["Ba", "4a", 0, 0.1066, 0], ["Ba", "8b", 0.1949, 0.3903, 0.0291], ["As", "4a", 0, 0.3055, 0.5676], ["O", "4a", 0, 0.2949, 0.2725], ["O", "4a", 0, 0.4283, 0.6595], ["O", "8b", 0.131, 0.248, 0.6826], ["O", "8b", 0.161, 0.0073, 0.2672]], "relaxed_in": "r²SCAN", "before_relaxation": {"source": "a calculated one from the Alexandria database", "space_group": "Cmc2_1", "cell": {"a": 10.595, "b": 13.387, "c": 5.845}, "sites": [["Ba", "4a", 0, 0.1055, 0], ["Ba", "8b", 0.1962, 0.39, 0.0288], ["As", "4a", 0, 0.3058, 0.5706], ["O", "4a", 0, 0.2966, 0.2753], ["O", "4a", 0, 0.4281, 0.6683], ["O", "8b", 0.1321, 0.2475, 0.6854], ["O", "8b", 0.1604, 0.0077, 0.2666]]}}, "values": {"formation_energy_eV_per_atom": -2.403, "energy_above_hull_meV_per_atom": 103, "cohesive_energy_eV_per_atom": 5.01, "band_gap_eV": 0.61, "gap_is_direct": true, "least_direct_gap_eV": 0.61, "density_g_per_cm3": 4.89, "volume_Å3_per_atom": 19.8, "magnetic_order": "ferromagnetic", "kind_of_order_is_decided_in_this_method": false, "net_moment_μB_per_formula_unit": 1.0, "dimensions_of_bonding": 3, "is_polar": true, "nearest_neighbours_Å": {"As–O": 1.7, "Ba–O": 2.52}, "neighbours": {"Ba1": "7 O at 2.62 to 2.94 Å", "Ba2": "7 O at 2.52 to 3.23 Å", "As": "4 O at 1.70 Å [AsO₄ tetrahedron]", "O1 and O3": "1 As at 1.70 Å and 3 Ba at 2.73 to 2.94 Å", "O2": "1 As at 1.70 Å and 4 Ba (2 at 2.98 and 2 at 3.23 Å)", "O4": "4 Ba at 2.52 to 2.63 Å"}, "shortest_distances_of_other_pairs_Å": {"Ba–As": 3.52}, "lowest_mixture_of_other_formulas": [{"formula": "Ba3(AsO4)2", "space_group": "R-3m", "share_of_atoms": 0.65, "formation_energy_eV_per_atom": -2.524, "structure_is_from": "the Materials Project"}, {"formula": "BaO", "space_group": "Fm-3m", "share_of_atoms": 0.2, "formation_energy_eV_per_atom": -2.759, "structure_is_from": "the Materials Project"}, {"formula": "BaO2", "space_group": "I4/mmm", "share_of_atoms": 0.15, "formation_energy_eV_per_atom": -2.087, "structure_is_from": "the Materials Project"}], "energy_above_that_mixture_meV_per_atom": 103}, "notes_on_the_results": {"notes": ["Through its 7 O, Ba1 shares edges with 8 Ba and 1 As, and corners with 2 Ba and 1 As. Through its 7 O, Ba2 shares a face with 1 Ba, edges with 5 Ba and 1 As, and corners with 5 Ba and 3 As. Through its 4 O, As shares edges with 3 Ba, and corners with 7 Ba.", "The magnetic order is undecided, since the lowest states are too close to rank with confidence.", "A distortion to a lower symmetry strains the crystal by up to 0.4% and shifts atoms by up to 0.10 Å, which is averaged out in the structure that is given.", "The band gap is direct, at the zone-boundary point k = (0, 0, 0.5). Both edges of the gap belong to the minority spin. The valence bands are as high at the zone-boundary point k = (0, 1, 0.5), to within 0.01 eV. Here k is in the reciprocal axes of the conventional cell."]}, "run_times": {"relaxation_and_ground_state": ["The learned potential PET-MAD, first guess at the structure, which DFT may not use (20 atoms): 12 s on 4 vCPUs (Intel Xeon).", "r²SCAN single point, 2 runs (20 atoms): 21 s (80 k-points, light settings) and 26 s (32 k-points, spin-polarised) on 4 vCPUs (AMD EPYC).", "r²SCAN single point, 29 runs (spin-polarised): from 14 s (20 atoms, 80 k-points, light settings) to 1.9 min (40 atoms, 128 k-points) on 16 vCPUs (AMD EPYC), summing to 19 min.", "r²SCAN relaxation, 4 runs (spin-polarised, 6 steps): from 36 s (20 atoms, 120 k-points) to 2.5 min (40 atoms, 64 k-points) on 16 vCPUs (AMD EPYC), summing to 5.3 min.", "r²SCAN single point (40 atoms, 54 k-points, spin-polarised, light settings): 4.4 min on 16 vCPUs (AMD EPYC).", "r²SCAN single point with band energies, 2 runs (20 atoms, 112 k-points, spin-polarised): 61 s (bands at 46 k-points) and 1.9 min (bands at 191 k-points) on 16 vCPUs (AMD EPYC).", "Together these used 8.5 vCPU-hours."]}}